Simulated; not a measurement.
{"formula": "YTaO4", "space_group": "P2/c", "property": "relaxed structure and ground state", "method": {"name": "rev-vdW-DF2", "program": "VASP 6.6.1", "in_general": "The crystal is relaxed with density functional theory in VASP, a plane-wave PAW code, using rev-vdW-DF2, a nonlocal van der Waals functional, with spin. DFT starts from a learned potential's guess (PET-MAD or PET-OMat) where that lies near the starting structure, and from the starting structure too where the guess goes far. A few collinear magnetic orders are tried wherever a moment survives, and the relaxation keeps the starting symmetry unless such an order lowers it. All this is at 0 K, for perfectly ordered crystals, without zero-point energy, spin–orbit coupling or a Hubbard U. VASP gives the energies, forces and stresses, and our own optimiser moves the atoms and the cell, with the stress corrected for the finite cutoff."}, "structure": {"cell": {"a": 5.126, "b": 5.462, "c": 5.313, "beta": 96.54}, "sites": [["Y", "2e", 0, 0.2352, 0.25], ["Ta", "2f", 0.5, 0.6953, 0.25], ["O", "4g", 0.2504, 0.0821, 0.5987], ["O", "4g", 0.2675, 0.4371, 0.9928]], "relaxed_in": "rev-vdW-DF2", "starting_structure": "a measured one from the Crystallography Open Database", "before_relaxation": {"space_group": "P2/c", "cell": {"a": 5.111, "b": 5.451, "c": 5.298, "beta": 96.45}, "sites": [["Y", "2e", 0, 0.2342, 0.25], ["Ta", "2f", 0.5, 0.6944, 0.25], ["O", "4g", 0.252, 0.084, 0.602], ["O", "4g", 0.268, 0.434, 0.989]]}}, "values": {"volume_Å3_per_atom": 12.31, "density_g_per_cm3": 7.5, "formation_energy_eV_per_atom": -3.457, "band_gap_eV": 4.02, "least_direct_gap_eV": 4.41, "magnetic_order": "none"}, "measured": ["Measured at an unlisted temperature: a = 5.111 Å, b = 5.451 Å, c = 5.298 Å and β = 96.45° (Brixner and Chen, Journal of the Electrochemical Society 130, 2435, 1983; COD 1535553). The relaxed volume is 0.8% larger. In the measured cell, the relaxed fractional coordinates put every atom within 0.03 Å of its measured place."], "notes_on_the_results": {"notes": ["Relaxed YTaO₄: space group P2/c, 12 atoms in the primitive cell, 12.31 Å³ per atom, 7.50 g/cm³", "Neighbours: Y has 8 O at 2.29 to 2.52 Å. Ta has 6 O (2 at 1.88, 2 at 1.99 and 2 at 2.21 Å). O1 has 1 Ta at 1.88 Å and 2 Y at 2.29 and 2.35 Å. O2 has 2 Ta at 1.99 and 2.21 Å and 2 Y at 2.32 and 2.52 Å. The shortest Ta–Ta distance is 3.41 Å, Y–Ta 3.50 Å and Y–Y 3.70 Å.", "Formation energy: −3.457 eV per atom, from hcp Y (space group P6_3/mmc), bcc Ta (space group Im-3m) and O₂ molecules.", "Magnetism: no moments survive from a start with parallel spins.", "Band gap (rev-vdW-DF2): 4.02 eV, indirect, from Γ to a point near k = (0.34, 0.5, 0.35). The least direct gap is 4.41 eV, at a point near k = (0.26, 0.3, 0.28). Here k is in the reciprocal axes of the conventional cell."]}, "run_times": {"this_calculation": ["VASP, rev-vdW-DF2 single point, 2 runs (12 atoms): 1.9 min (150 k-points) and 15 min (36 k-points, spin-polarised, light settings) on 16 vCPUs (AMD EPYC).", "The learned potential PET-OMat, finite-difference Hessian to precondition DFT's relaxation (12 atoms): 13 s on 4 vCPUs (AMD EPYC).", "VASP, rev-vdW-DF2 relaxation (12 atoms, 36 k-points, 3 steps): 3.0 min on 16 vCPUs (AMD EPYC).", "VASP, rev-vdW-DF2 single point with band energies (12 atoms, 72 k-points, bands at 231 k-points): 3.0 min on 16 vCPUs (Intel Xeon).", "Together these used 6.2 vCPU-hours."]}}